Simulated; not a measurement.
{"subject": "A step of wet etching: the Sc–O bond of ScF₂(H₂O)–OSc(OH)₂(H₂O), attacked in water by OH⁻, with 3 further water molecules", "context": "The cluster is a free molecule that stands for one site of Sc₂O₃, with no lattice to hold it. A metal starts with at most four neighbours here, fewer than it has in many solids, and so may react far more easily than its film. Its levels include its uptake of water, which is taken to be fast, so they aren't like for like with a nonmetal's. It can take up only the case's own few waters, which it shares with any second metal, so it may still have too few. The etchant is met in TMAH, KOH and ammonia baths. Clusters and etchants are crossed systematically, so this needn't be a workable etch, and one step's rate isn't a film's etch rate.", "cluster_smiles": "[OH][Sc]([OH])(<-[OH2])[O:2][Sc:1](<-[OH2])([F])[F]", "etchant_smiles": "[OH-:3]", "numbered_atoms": "1 is the centre, 2 leaves it, and 3 or an atom like it attacks. Protons on N, O, S and halogens are free to move, so the names are of the starting forms.", "total_charge": -1, "method": {"search": "A learned potential (OrbMol-v2), with a correction for the solvent that we fitted to DFT, searched at random for the complexes, intermediates and saddles, with protons passing directly or by way of the other molecules. It kept only paths on which the named etchant breaks the named bond, though a water may bind the centre too, and which leave the cluster's other bonds whole. So an attack by another of the molecules, on another bond or on a capping group may be faster. It also left out structures with a further bridge to a metal, which can be much lower. Most of that search ran on a quicker network that we taught to copy the potential, which then refined the lowest. A second search tried more of the waters on each metal, and other ways of sharing them and their protons, at the minima and saddles of the likelier paths, and a third did so again at those that then seemed to decide the barrier. DFT converged those that seemed clearly lower, and ωB97M-V chose among them. B3LYP-D4 binds each of a metal's ligands about 10 kJ/mol more weakly than ωB97M-V. That, and its liking for H₃O⁺, were then allowed for in choosing those forms, the paths and the side wells. All structures are closed shells, so no path by way of radicals, or of the solid's own electrons and holes, was searched.", "structures_and_vibrations": "B3LYP-D4 in PySCF, in a C-PCM continuum of water with SMD's radii (but at least 2 Å for metals), then converged the lowest candidates, followed each saddle downhill to both its ends by relaxations in short steps, and gave the vibrations, by differences of its forces. Its basis is def2-SVP on H to F, and def2-TZVP on heavier atoms without the main groups' f functions, with diffuse functions on N, chalcogens and halogens. Every structure, vibration and energy here is from DFT or beyond. ", "energies": "Final energies are single points by PySCF, in the def2-TZVPD basis with density fitting, in SMD's continuum of water at 25 °C, with SMD18's radii for Br and I and at least 2 Å for each metal. Elements past Kr have def2's scalar-relativistic core potentials, and there is no other relativity, no spin–orbit coupling and no counterpoise correction. The second continuum is C-PCM, with 1.2 times the van der Waals radii (1.32 Å for H, and at least 2.4 Å for metals) and no surface tensions. The values in a vacuum are on the same structures. There most ions with two or more negative charges don't bind their last electrons, which only the basis holds in. CCSD(T) is a composite estimate of its basis limit in a vacuum, with ωB97M-V's solvation energy added: Hartree–Fock in quadruple zeta, MP2's correlation extrapolated from triple and quadruple zeta (both by PySCF), and Psi4's DLPNO-CCSD(T) less its local MP2 in triple zeta, with its normal cut-offs, but for a tight one on pairs and looser ones on triples. The bases are jun-cc-pV(n+d)Z for H, B to F and Al to Cl, cc-pwCVnZ for the d block, and aug-cc-pwCVnZ less its highest diffuse shell for the heavier p block, with core potentials from Cu on. The d block's outer cores and the heavier p block's d shells are correlated, and other cores are frozen. On 14 small reactions of ours, the local approximation was 0.014 eV (0.6% of their mean size) from canonical CCSD(T) on average, and at most 0.04 eV (3%), and bound every complex a little too weakly.", "charges_and_bond_orders": "Charges, Wiberg's bond orders (both in intrinsic atomic orbitals) and frontier levels are ωB97M-V's in SMD. Atoms are numbered by their lines in that point's own structure, and angles are in degrees.", "free_energies": "A free energy adds to each method's energy the zero-point and thermal terms of a rigid rotor and harmonic oscillator, with Grimme's free-rotor entropy for soft modes, at 1 mol/L. Each state is the lowest arrangement that was found for it, with no symmetry number or entropy of conformers, so values are for one bond. Changes of conformer and of hydrogen bonds, the moves of protons away from an intermediate's centre or within the reactants' and products' complexes, and a metal's uptake of water are all taken to be fast.", "barriers_and_rates": "The barrier is the largest rise in free energy along the path, from the separate reactants, their complex, or any intermediate that is reached before that rise's top. B3LYP-D4, with estimated thermal terms, judges which minima off the path are so reached. But where such a minimum seemed deep enough to raise the barrier, and its way in lay within about 30 kJ/mol of that top, ωB97M-V at 25 °C settles it for all methods. Every method's barrier is along the path that is lowest by ωB97M-V, which needn't be its own lowest. Rates are Eyring's, with no tunnelling or recrossing. The continuum is that of pure water at 25 °C at every temperature, which is a rough stand-in for a hot or concentrated bath, and its own entropy is counted in the energy. Bringing molecules together costs a gas's entropy here, so a barrier from the separate reactants probably grows too fast with temperature, by roughly 15 kJ/mol in 100 K, and these rates give no reliable activation energy."}, "known_errors": "These calculations missed their check against measurements, in every method. On 31 measured rates of molecules in water, ωB97M-V's barriers are 13 kJ/mol (17%) off on average, which is over a hundredfold in rate. It orders 49 of 53 clearly different pairs of molecules' rates rightly, but its differences are about as far off as the measured ones are large. Against 19 etch rates of Si, Ge and their compounds, each taken as one site's barrier, it's 27 kJ/mol (30%) off, and orders only 16 of 21 clear pairs rightly, so it doesn't predict selectivities. Its 22 activation energies are 30 kJ/mol (51%) too low on average. No molecule tested an oxidation, fluoride's attack on Si, or any bond of Si or Ge but Si–O, and nothing tested HfO₂, ZrO₂, a low-k film or any III–V compound but AlN. For metals, ωB97M-V's barriers are 15 kJ/mol (29%) too low on average for eight exchanges on dissolved Al and Ga. Against nine etch rates of metals' oxides they are 44 (54%) too low, and order only 8 of 14 clear pairs rightly. Water's own path also runs in such a bath, so a barrier above water's doesn't mean that this etchant slows the step. In our own tests, three new searches in place of the one, with an earlier and less thorough way of following them up, moved 102 barriers by 4 kJ/mol (6%) on average, 13 of them by over 10, and by at most 26. Converging and vibrating the structures again in a triple-zeta basis on every atom moved 21 smaller cases' barriers by 1.2 kJ/mol (1.4%) on average, and by at most 4. The forces leave out the grid's response. Adding it, on a finer grid, moved 34 structures' free energies by 0.3 kJ/mol on average (0.4% of a typical barrier), and by at most 3.", "separate_reactants": {"about": "The zero of every level is the cluster alone at 1 mol/L, and the etchant together with its waters at 1 mol/L, each in the continuum. The cluster's form has OH(Sc) and OH(Sc)(Sc) in place of the named form's O(Sc)(Sc) and OH₂(Sc), since none was found that is clearly lower by ωB97M-V. Its metal has taken up no more water there, so the other levels include any that it then binds.", "cluster": {"centre": "Sc6", "centre's_charge": 1.57, "centre's_neighbours": [{"atoms": "Sc6–O5", "group": "OH(Sc), which leaves", "length_ang": 2.05, "bond_order": 0.5, "charge": -0.85, "hydrogen_bonds_accepted": 0}, {"atoms": "Sc6–O7", "group": "OH", "length_ang": 1.986, "bond_order": 0.64, "charge": -0.88, "hydrogen_bonds_accepted": 1, "angle_from_the_leaving_atom": 102}, {"atoms": "Sc6–F8", "group": "F", "length_ang": 1.91, "bond_order": 0.67, "charge": -0.62, "hydrogen_bonds_accepted": 0, "angle_from_the_leaving_atom": 111}, {"atoms": "Sc6–F9", "group": "F", "length_ang": 1.916, "bond_order": 0.65, "charge": -0.62, "hydrogen_bonds_accepted": 0, "angle_from_the_leaving_atom": 110}], "highest_filled_eV": -11.01, "lowest_empty_eV": 0.459, "imaginary_modes_counted_as_real_per_cm": ["22i"]}, "etchant_with_its_waters": {"molecules": "OH⁻ + 3 H₂O", "highest_filled_eV": -9.85}}, "mechanism": "hydrolysis, in which the metal's uptake of water isn't counted as a step of its own", "lowest_path_found": [{"point": "the reactants' complex", "molecules": "Sc₂H₁₁O₈F₂⁻ + H₂O", "free_energy_at_25_C_kJ_per_mol": {"ωB97M-V": -110.2, "PBE0-D3(BJ)": -86.8, "r²SCAN-D4": -106.3, "LC-ωPBE-D3(BJ)": -93.3, "ωB97M-V in C-PCM": -153.5}, "energy_without_thermal_terms_by_ωB97M-V_kJ_per_mol": -199.5, "centre": "Sc6", "centre's_charge": 1.39, "centre's_neighbours": [{"atoms": "Sc6–O5", "group": "OH(Sc), which leaves", "length_ang": 2.151, "bond_order": 0.39, "charge": -0.87, "hydrogen_bonds_accepted": 0}, {"atoms": "Sc6–O7", "group": "OH", "length_ang": 2.053, "bond_order": 0.56, "charge": -0.9, "hydrogen_bonds_accepted": 1, "angle_from_the_leaving_atom": 91}, {"atoms": "Sc6–F8", "group": "F", "length_ang": 1.96, "bond_order": 0.6, "charge": -0.65, "hydrogen_bonds_accepted": 0, "angle_from_the_leaving_atom": 93}, {"atoms": "Sc6–F9", "group": "F", "length_ang": 1.974, "bond_order": 0.58, "charge": -0.66, "hydrogen_bonds_accepted": 0, "angle_from_the_leaving_atom": 166}, {"atoms": "Sc6–O11", "group": "OH₂", "length_ang": 2.263, "bond_order": 0.29, "charge": -0.74, "hydrogen_bonds_accepted": 0, "angle_from_the_leaving_atom": 81}, {"atoms": "Sc6–O13", "group": "OH₂", "length_ang": 2.27, "bond_order": 0.28, "charge": -0.75, "hydrogen_bonds_accepted": 0, "angle_from_the_leaving_atom": 87}]}, {"point": "saddle 1", "what": "Between the two ends of its descents, Sc6–O5 breaks and H19 moves from O13 to O1.", "unstable_mode_per_cm": "705i", "that_mode_mostly_changes": ["O1–H19", "O13–H19"], "free_energy_at_25_C_kJ_per_mol": {"ωB97M-V": -71.5, "PBE0-D3(BJ)": -46.0, "r²SCAN-D4": -71.5, "LC-ωPBE-D3(BJ)": -55.6, "ωB97M-V in C-PCM": -109.5}, "energy_without_thermal_terms_by_ωB97M-V_kJ_per_mol": -142.2, "centre": "Sc6", "centre's_charge": 1.42, "centre's_neighbours": [{"atoms": "Sc6–O5", "group": "OH₂(Sc), which leaves", "length_ang": 2.56, "bond_order": 0.13, "charge": -0.71, "hydrogen_bonds_accepted": 0}, {"atoms": "Sc6–O7", "group": "OH", "length_ang": 2.056, "bond_order": 0.56, "charge": -0.95, "hydrogen_bonds_accepted": 1, "angle_from_the_leaving_atom": 66}, {"atoms": "Sc6–F8", "group": "F", "length_ang": 1.956, "bond_order": 0.61, "charge": -0.65, "hydrogen_bonds_accepted": 0, "angle_from_the_leaving_atom": 86}, {"atoms": "Sc6–F9", "group": "F", "length_ang": 1.934, "bond_order": 0.65, "charge": -0.62, "hydrogen_bonds_accepted": 0, "angle_from_the_leaving_atom": 172}, {"atoms": "Sc6–O10", "group": "OH₂", "length_ang": 2.222, "bond_order": 0.31, "charge": -0.77, "hydrogen_bonds_accepted": 0, "angle_from_the_leaving_atom": 84}, {"atoms": "Sc6–O13", "group": "OH₂", "length_ang": 2.129, "bond_order": 0.41, "charge": -0.83, "hydrogen_bonds_accepted": 0, "angle_from_the_leaving_atom": 82}], "other_changing_bonds": [{"atoms": "O1–H19", "length_ang": 1.218, "bond_order": 0.41}, {"atoms": "O13–H19", "length_ang": 1.198, "bond_order": 0.43}]}, {"point": "the products' complex", "molecules": "ScH₇O₄F₂ + ScH₆O₅⁻", "free_energy_at_25_C_kJ_per_mol": {"ωB97M-V": -85.7, "PBE0-D3(BJ)": -61.7, "r²SCAN-D4": -82.2, "LC-ωPBE-D3(BJ)": -69.1, "ωB97M-V in C-PCM": -125.5}, "energy_without_thermal_terms_by_ωB97M-V_kJ_per_mol": -162.8, "centre": "Sc6", "centre's_charge": 1.36, "centre's_neighbours": [{"atoms": "Sc6–O5", "group": "OH(Sc), which leaves", "length_ang": 4.293, "bond_order": 0, "charge": -0.9, "hydrogen_bonds_accepted": 1}, {"atoms": "Sc6–O7", "group": "OH₂", "length_ang": 2.244, "bond_order": 0.3, "charge": -0.74, "hydrogen_bonds_accepted": 0}, {"atoms": "Sc6–F8", "group": "F", "length_ang": 1.97, "bond_order": 0.58, "charge": -0.66, "hydrogen_bonds_accepted": 0}, {"atoms": "Sc6–F9", "group": "F", "length_ang": 1.964, "bond_order": 0.59, "charge": -0.65, "hydrogen_bonds_accepted": 0}, {"atoms": "Sc6–O11", "group": "OH₂", "length_ang": 2.226, "bond_order": 0.31, "charge": -0.76, "hydrogen_bonds_accepted": 0}, {"atoms": "Sc6–O12", "group": "OH", "length_ang": 2.008, "bond_order": 0.69, "charge": -0.96, "hydrogen_bonds_accepted": 0}, {"atoms": "Sc6–O13", "group": "OH₂", "length_ang": 2.232, "bond_order": 0.3, "charge": -0.76, "hydrogen_bonds_accepted": 0}]}], "barrier": {"at_25_C_kJ_per_mol": {"ωB97M-V": 38.6, "PBE0-D3(BJ)": 40.8, "r²SCAN-D4": 34.9, "LC-ωPBE-D3(BJ)": 37.7, "ωB97M-V in C-PCM": 44.0}, "range_over_the_methods_kJ_per_mol": 9.1, "that_range_as_percent_of_ωB97M-V's_barrier": 24, "by_ωB97M-V_it_runs": "from the reactants' complex to saddle 1", "its_parts_by_ωB97M-V_kJ_per_mol": {"energy_in_a_vacuum": 70.5, "the_continuum": -13.2, "zero_point_energy": -16.3, "thermal_enthalpy": 1.7, "minus_T_times_entropy": -4.2}, "the_same_rise_by_the_structures'_B3LYP-D4_kJ_per_mol": 44.2}, "rates": [{"celsius": 25, "barrier_by_ωB97M-V_kJ_per_mol": 38.6, "log10_of_the_rate_per_second_with_1_mol_per_L_of_etchant": {"ωB97M-V": 6.0, "PBE0-D3(BJ)": 5.6, "r²SCAN-D4": 6.7, "LC-ωPBE-D3(BJ)": 6.2, "ωB97M-V in C-PCM": 5.1}}, {"celsius": 80, "barrier_by_ωB97M-V_kJ_per_mol": 38.0, "log10_of_the_rate_per_second_with_1_mol_per_L_of_etchant": {"ωB97M-V": 7.2, "PBE0-D3(BJ)": 6.9, "r²SCAN-D4": 7.8, "LC-ωPBE-D3(BJ)": 7.4, "ωB97M-V in C-PCM": 6.4}}], "net_reaction": {"about": "That bond's reaction with the neutral reagent, between separate molecules in the continuum with no explicit water, each at 1 mol/L but for water, which is pure. The form of [OH][Sc]([OH])(<-[OH2])[O][Sc](<-[OH2])([F])[F] that is used has OH(Sc) and OH(Sc)(Sc) in place of the named form's O(Sc)(Sc) and OH₂(Sc), since none was found that is clearly lower by ωB97M-V. Against eight measured equilibria, ωB97M-V's net reactions are 28 kJ/mol (109%) too favourable for the four in which HF replaces a borate's OH, and 6 (47%) off on average for the rest.", "smiles": "O + [OH][Sc]([OH])(<-[OH2])[O][Sc](<-[OH2])([F])[F] >> [OH][Sc](<-[OH2])([F])[F] + [OH][Sc]([OH])([OH])<-[OH2]", "free_energy_at_25_C_kJ_per_mol": {"ωB97M-V": 32.9, "PBE0-D3(BJ)": 39.1, "r²SCAN-D4": 36.0, "LC-ωPBE-D3(BJ)": 36.9, "CCSD(T)": 36.7, "ωB97M-V in C-PCM": 37.4}, "energy_without_thermal_terms_by_ωB97M-V_kJ_per_mol": 66.5}, "starts_in_the_search": 11775, "series": ["MF₂(H₂O)–OM(OH)₂(H₂O), in which what changes is the element M", "ScF₂(H₂O)–OSc(OH)₂(H₂O) with each etchant"], "structures_ang": {"the separate cluster": ["O -2.008 0.339 -2.004", "Sc -0.599 0.959 -0.834", "O 1.250 0.039 -1.333", "O -0.438 2.875 -0.749", "O -0.842 0.148 1.045", "Sc 0.300 -1.322 1.904", "O 1.588 -1.745 0.453", "F -0.769 -2.823 2.409", "F 1.218 -0.633 3.437", "H -2.518 0.845 -2.651", "H 2.047 0.574 -1.476", "H -1.556 0.522 1.587", "H -0.898 3.576 -1.231", "H 1.487 -0.715 -0.670", "H 1.738 -2.640 0.113"], "the reactants' complex": ["O -0.906 -1.240 1.791", "Sc -0.228 -1.798 -0.036", "O 0.000 -3.755 -0.372", "O -1.940 -1.526 -1.097", "O 0.585 -0.135 -0.993", "Sc 1.383 1.636 -0.070", "O 2.788 0.532 0.941", "F 2.483 2.068 -1.634", "F 1.639 3.389 0.802", "O 1.837 -1.850 0.847", "O -0.463 2.542 -1.015", "O -2.602 0.997 -1.353", "O 0.010 1.204 1.684", "H -1.863 -1.223 1.935", "H -0.683 -4.261 -0.833", "H -0.370 0.271 1.799", "H -2.679 -2.149 -1.059", "H 1.960 -2.303 1.694", "H 0.358 1.462 2.550", "H 2.274 -0.925 0.933", "H -0.784 3.372 -0.631", "H -1.270 1.963 -1.148", "H 3.695 0.549 0.605", "H -2.382 0.013 -1.275", "H 0.135 0.061 -1.827", "H -2.980 1.108 -2.237"], "saddle 1": ["O -0.220 1.290 -1.563", "Sc -1.442 -0.216 -0.728", "O -1.303 -1.478 -2.322", "O -1.361 0.454 1.258", "O 0.586 -1.129 -0.058", "Sc 2.509 0.289 0.864", "O 1.848 -1.153 2.173", "F 3.701 -0.912 -0.116", "F 3.853 1.324 1.794", "O 0.871 1.528 1.710", "O -2.344 -2.103 0.215", "O -3.190 0.682 -1.094", "O 2.088 1.449 -0.871", "H -0.597 2.174 -1.669", "H -0.960 -1.123 -3.153", "H 2.653 1.292 -1.641", "H -2.110 0.971 1.587", "H -0.081 1.122 1.553", "H 0.949 1.396 -1.237", "H 0.833 2.434 1.370", "H -2.841 -2.699 -0.368", "H -2.898 -1.981 1.002", "H 1.414 -0.873 2.991", "H -3.652 0.518 -1.928", "H 0.788 -1.427 0.878", "H 0.904 -1.830 -0.647"], "the products' complex": ["O -0.723 0.153 -2.066", "Sc -1.743 -0.883 -0.645", "O -3.253 -1.590 -1.747", "O -2.820 -2.105 0.998", "O -0.142 -2.031 -0.139", "Sc 2.273 1.429 0.653", "O 0.306 1.120 1.687", "F 3.013 0.931 2.409", "F 2.230 3.372 0.935", "O -1.978 0.770 0.504", "O 2.039 -0.699 0.042", "O 3.982 1.437 -0.401", "O 0.956 1.837 -1.102", "H -0.352 -0.291 -2.841", "H -3.350 -1.303 -2.665", "H 0.293 1.162 -1.498", "H -3.778 -1.971 1.086", "H -0.599 0.994 1.239", "H 0.519 2.700 -1.131", "H -2.695 0.829 1.150", "H 2.606 -1.012 -0.677", "H 1.170 -1.243 -0.012", "H 0.304 0.557 2.475", "H 4.428 0.622 -0.668", "H -0.218 -2.739 0.515", "H -2.469 -2.046 1.901"]}, "run_times": ["search by a learned potential (OrbMol-v2) plus a model of solvation (26 atoms): 851 s on 32 vCPUs (AMD EPYC).", "convergence of saddles, with the descents to their ends, by B3LYP-D4 in C-PCM water, in PySCF, 3 runs (26 atoms): 466 to 692 s each on 16 vCPUs (AMD EPYC).", "relaxation of the lowest candidates by B3LYP-D4 in C-PCM water, in PySCF, 3 runs (26 atoms): 490 to 585 s each on 16 vCPUs (AMD EPYC, Intel Xeon).", "search by a learned potential (OrbMol-v2) plus a model of solvation, 7 runs (11 to 26 atoms): 67 to 723 s each on 16 vCPUs (AMD EPYC, Intel Xeon).", "vibrations by B3LYP-D4 in C-PCM water, in PySCF, 3 runs (26 atoms): 640 to 923 s each on 32 vCPUs (AMD EPYC, Intel Xeon).", "def2-TZVPD single points in PySCF, in four functionals in SMD water, and in ωB97M-V also in C-PCM and a vacuum, 6 runs (26 atoms): 677 to 976 s each on 8 vCPUs (AMD EPYC).", "relaxation of the lowest candidates by B3LYP-D4 in C-PCM water, in PySCF, 2 runs (15 atoms): 441 to 444 s each on 8 vCPUs (AMD EPYC).", "vibrations by B3LYP-D4 in C-PCM water, in PySCF, 2 runs (15 atoms): 235 to 261 s each on 16 vCPUs (AMD EPYC).", "def2-TZVPD single points in PySCF, in four functionals in SMD water, and in ωB97M-V also in C-PCM and a vacuum, 6 runs (3 to 15 atoms): 18 to 455 s each on 4 vCPUs (AMD EPYC).", "relaxation of the lowest candidates by B3LYP-D4 in C-PCM water, in PySCF, 4 runs (3 to 11 atoms): 17 to 150 s each on 4 vCPUs (AMD EPYC).", "vibrations by B3LYP-D4 in C-PCM water, in PySCF, 4 runs (3 to 11 atoms): 7 to 135 s each on 4 vCPUs (AMD EPYC).", "search by a learned potential (OrbMol-v2) plus a model of solvation, 3 runs (3 to 10 atoms): 10 to 258 s each on 4 vCPUs (AMD EPYC)."]}